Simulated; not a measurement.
{"formula": "Ni6Zn2C", "space_group": "Fm-3m", "property": "relaxed structure and formation energy", "method": {"name": "r²SCAN", "program": "dft", "known_error": "On alloys and other crystals with few anions or none in our tests, it missed measured formation enthalpies by 0.05 eV per atom and volumes by 1.5% on average. Its competing phases and elements may have used any of our builds. Put on one zero, their energies agreed within 0.13 meV per atom in nine of ten, but about one magnetic run in fifty ended in another state."}, "notes": ["A learned potential took the relaxation's first steps, and DFT finished it. No distortion of lower symmetry was looked for, except any that an order of spins or orbitals brings, so the crystal may be unstable against one.", "The hull is built from a list of measured and predicted phases of these elements, in the same method. Most of those were relaxed by a learned potential and then loosely by DFT, which in a few left the potential's cell as it was.", "In our tests the cohesive energies of 22 transition metals missed by 0.4 eV per atom on average, and a compound carries its elements' errors in proportion.", "The states at the Fermi level are averaged over about 0.1 eV."], "values": {"formation_energy_eV_per_atom": -0.171, "energy_above_hull_meV_per_atom": 0, "cohesive_energy_eV_per_atom": 4.45, "band_gap_eV": 0.0, "states_at_fermi_level_per_eV_per_atom": 0.12, "unenhanced_sommerfeld_coefficient_mJ_per_K2_per_mol_of_atoms": 0.29, "density_g_per_cm3": 8.71, "volume_Å3_per_atom": 10.48, "magnetic_order": "none", "dimensions_of_bonding": 3, "is_polar": false, "nearest_neighbours_Å": {"Ni–C": 1.85, "Ni–Zn": 2.56}, "neighbours": {"Ni": "1 C at 1.85 Å, 8 Ni (4 at 2.49 and 4 at 2.62 Å) and 4 Zn at 2.56 Å", "Zn": "12 Ni at 2.56 Å [cuboctahedron]", "C": "6 Ni at 1.85 Å [CNi₆ octahedron]"}, "shortest_distances_of_other_pairs_Å": {"Zn–Zn": 3.61}, "lowest_mixture_of_other_formulas": [{"formula": "NiZn", "space_group": "P4/mmm", "share_of_atoms": 0.444, "formation_energy_eV_per_atom": -0.254, "structure_is_from": "the Materials Project"}, {"formula": "Ni", "share_of_atoms": 0.444}, {"formula": "C", "share_of_atoms": 0.111}], "energy_above_that_mixture_meV_per_atom": -59}, "structure": {"cell": {"a": 7.226}, "sites": [["Ni", "24e", 0.2566, 0, 0], ["Zn", "8c", 0.25, 0.25, 0.25], ["C", "4a", 0, 0, 0]], "relaxed_in": "r²SCAN", "before_relaxation": {"source": "a guess, made by putting other elements into another crystal's structure, and relaxing or resizing it with learned potentials", "space_group": "Fm-3m", "cell": {"a": 7.23}, "sites": [["Ni", "24e", 0.2566, 0, 0], ["Zn", "8c", 0.25, 0.25, 0.25], ["C", "4a", 0, 0, 0]]}}, "notes_on_the_results": {"notes": ["The formation energy is relative to ferromagnetic fcc Ni, hcp Zn and graphite.", "Learned potentials relaxed some other structures of this formula and put them higher, and DFT didn't calculate them. The nearest is in space group P4/mmm, and is estimated to lie about 70 meV per atom higher.", "The relaxed crystal is itself among the listed phases, one built by analogy with a form of Ni₆Zn₂N.", "No lower state came from starting with parallel spins.", "It has no gap, as the valence and conduction bands overlap, by at least 0.43 eV."]}, "run_times": {"relaxation_and_ground_state": ["The learned potential PET-OMat, first guess at the structure, which DFT may not use (9 atoms): 11 s on 4 vCPUs (Intel Xeon).", "r²SCAN single point, 5 runs (9 atoms): from 6 s (7×7×7 k-mesh, light settings) to 12 s (7×7×7 k-mesh, spin-polarised, light settings) on 4 vCPUs (AMD EPYC), summing to 46 s.", "r²SCAN relaxation (9 atoms, 432 k-points, 6 steps): 12 s on 4 vCPUs (AMD EPYC).", "r²SCAN single point with band energies, 3 runs (9 atoms, 8×8×8 k-mesh): from 6 s (bands at 6 k-points) to 12 s (bands at 96 k-points) on 4 vCPUs (AMD EPYC), summing to 29 s.", "r²SCAN single point with band energies (9 atoms, 8×8×8 k-mesh, bands at 259 k-points): 10 s on 16 vCPUs (AMD EPYC).", "Together these used 9.2 vCPU-minutes."]}}